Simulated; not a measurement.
{"material": "amorphous SiO₂/largely crystalline HfO₂ with an oxide layer of 75% Mg and 25% B", "family": "dipole layers between amorphous silica and largely crystalline hafnia", "design": {"dopant": "Mg", "codopant": "B", "share": 25}, "added_cations_1e14_per_cm2": {"B": 1.81, "Mg": 5.44}, "method": "Learned potentials made this structure. NEP89 quenched the two films, and PET-MAD relaxed them, and then, with every mass set to 25 u, melted the middle of the stack at 5000 K, held it at 3200 K for 4.5 ps, cooled it to 1400 K in 9 ps and then to 100 K, and relaxed it. r²SCAN at 500 eV (PAW, Γ point, dipole correction) then relaxed it for up to 12 steps, towards 0.12 eV/Å. Atoms tagged 0 stayed where the potentials put them, and those tagged 2 moved as one body. The undoped stacks' and crystalline oxides' values were calculated beforehand in the DFT code, with the same PAW files. A threshold shift is the vacuum step of a blank, which is the same stack with a layer of HfO₂, less this stack's.", "check_against_measurements": "This method missed its check: for six elements, differences between mean shifts were 0.32 V off, where 0.25 was allowed and predicting no change gives 0.44. That supports a large change's direction, and not its size. The other quantities are unchecked.", "limits": "There is no silicon channel, gate metal or fixed charge, and the layer was put at the interface by hand. The potentials have no explicit long-range electrostatics. PET-MAD's energies favour large dipoles more than r²SCAN's do, so it probably exaggerates differences between layers. The slab's free faces can set its gap. The melt's height is fixed by an assumed volume for each oxide, which the added thickness mostly repeats.", "note": "This is one small glass. Its step scatters from glass to glass by 0.6 to 1.2 V, depending on the layer, so only the mean of many is a prediction. A state's shares are as the DFT code divides it among the atoms, and another division would give other shares.", "zero_of_the_shifts": "The blank only adds HfO₂ to HfO₂, which should shift nothing, yet its vacuum step lies 0.26 ± 0.05 V from that of the stack with no layer, for an unknown cause. So the zero of these shifts is unsure by about that much, and those from the blank were mostly more negative than the measured ones. This layer's mean shift is negative from the blank and positive from the stack with no layer, so the calculation doesn't show which way it moves a threshold.", "threshold_shift_of_all_cells_V": {"mean": -0.248, "standard_error": 0.075, "cells": 127, "mean_from_the_stack_with_no_layer": 0.017}, "r2SCAN": {"vacuum_step_hafnia_less_silica_eV": -0.904, "slab_gap_eV": 4.337, "highest_filled_state_shares": {"Si": 0.01, "O": 0.94, "Hf": 0.01, "Mg": 0.03, "B": 0.02}, "lowest_empty_state_shares": {"Si": 0.0, "O": 0.41, "Hf": 0.58, "Mg": 0.0, "B": 0.0}, "threshold_shift_V": 0.053, "largest_force_left_eV_per_angstrom": 0.928, "dopants": {"B": {"effective_coordination_number": 2.86, "oxygen_bond_angstrom": 1.363, "share_of_its_oxygens_on_Si": 0.33, "share_of_its_oxygens_on_Hf": 0.17}, "Mg": {"effective_coordination_number": 4.18, "oxygen_bond_angstrom": 2.013, "share_of_its_oxygens_on_Si": 0.45, "share_of_its_oxygens_on_Hf": 0.59}}, "Si_O_Si_bridges": 43, "oxygens_on_one_Si": 10, "O_O_bonds": 0}, "structure_from_the_learned_potentials": {"cell_angstrom": [10.5, 10.5, 28.0], "elements": "Si O Si O O O O O O Si O O O O Si Si O Si O Si O O O O Si O Si Si O O Si O O Si Si Si O O O Si O Si O O O Si Si Si Si O O O O O O O O O O O Si Si O O Si O O Si O O O O O O O Hf Hf O O Hf O O O Hf O O Hf O Hf O O Hf O Hf O O Hf Hf O O Hf O O Hf O O O O Hf Hf Hf O O O O O Hf O Hf O O O O O O O O Hf Hf O O O Hf Hf Hf O O O O O O Hf Hf O O O Mg Mg Mg B B Mg O Mg O Mg O O O O O", "tags": "00010100001101010001111001111001111101100101001000011001000111011110001111212111112121212121211111221211212122221112212222211211122122121222122211111111111111111", "positions_angstrom": [[9.522, 5.212, 6.347], [1.116, 10.161, 7.557], [8.882, 2.516, 6.34], [0.843, 3.787, 13.814], [2.77, 6.05, 5.514], [5.837, 3.572, 13.925], [8.828, 3.955, 5.563], [6.67, 3.954, 8.913], [2.35, 8.626, 5.632], [1.227, 9.735, 5.968], [1.116, 6.796, 12.864], [8.986, 5.311, 12.605], [7.623, 1.512, 6.073], [4.193, 8.3, 9.963], [9.323, 7.994, 6.287], [3.378, 4.455, 9.084], [2.025, 3.406, 5.252], [4.542, 7.228, 8.798], [2.175, 1.933, 7.303], [2.13, 2.816, 13.576], [8.409, 1.26, 10.517], [0.953, 1.821, 9.578], [2.267, 2.361, 11.947], [5.944, 7.46, 7.979], [6.15, 8.318, 6.599], [6.86, 0.494, 12.553], [0.978, 8.088, 11.948], [9.75, 7.958, 9.47], [2.776, 0.073, 9.434], [8.635, 5.38, 7.714], [1.447, 2.0, 5.845], [6.906, 9.671, 10.319], [6.059, 2.278, 10.835], [10.137, 9.028, 14.61], [9.156, 4.03, 11.644], [1.397, 2.924, 10.711], [1.71, 0.561, 5.125], [4.208, 3.099, 9.314], [6.247, 8.343, 12.443], [3.375, 7.465, 6.083], [9.518, 6.581, 5.504], [7.34, 1.761, 11.653], [7.717, 8.217, 6.179], [4.306, 5.753, 9.44], [3.365, 7.484, 7.708], [2.111, 4.739, 6.228], [3.4, 9.588, 10.555], [8.258, 4.146, 8.69], [6.875, 0.624, 7.239], [3.033, 4.495, 7.524], [9.944, 7.774, 7.793], [8.943, 9.838, 15.347], [0.034, 3.326, 11.423], [5.924, 9.937, 6.691], [8.842, 2.826, 7.938], [9.622, 9.564, 9.816], [4.935, 7.755, 5.628], [0.576, 4.932, 6.727], [10.242, 9.147, 5.598], [2.305, 9.134, 11.759], [8.252, 10.367, 9.694], [5.747, 2.699, 9.311], [5.98, 1.523, 8.231], [0.606, 7.7, 10.408], [6.087, 9.806, 11.723], [8.733, 4.443, 10.169], [8.54, 7.236, 10.201], [1.67, 0.915, 8.455], [10.326, 1.927, 5.968], [8.086, 10.448, 8.084], [2.06, 4.242, 10.002], [4.553, 10.275, 11.483], [0.137, 9.232, 12.956], [6.703, 1.17, 17.164], [1.534, 4.658, 22.871], [1.696, 10.432, 17.123], [8.539, 6.103, 21.341], [3.432, 9.183, 17.085], [8.709, 8.885, 18.495], [10.293, 7.616, 18.791], [6.894, 3.928, 17.224], [1.571, 1.056, 19.152], [6.782, 2.267, 20.865], [10.345, 2.426, 18.638], [1.527, 2.215, 22.808], [3.546, 6.401, 17.246], [3.282, 3.51, 22.447], [1.562, 6.447, 19.192], [6.784, 3.517, 22.451], [8.592, 3.566, 19.045], [5.037, 9.909, 22.867], [3.226, 2.406, 18.802], [10.28, 7.51, 20.85], [3.248, 7.746, 18.649], [8.462, 1.076, 19.092], [6.908, 6.504, 17.078], [8.366, 10.455, 17.242], [5.043, 10.33, 17.634], [6.787, 10.237, 21.054], [8.54, 9.915, 22.865], [6.828, 2.51, 18.716], [3.287, 4.981, 21.055], [4.856, 3.612, 18.644], [6.821, 7.773, 18.708], [10.283, 10.236, 21.044], [1.073, 9.466, 15.307], [3.282, 2.26, 20.86], [8.744, 5.145, 15.323], [5.037, 0.852, 21.345], [10.287, 8.764, 22.433], [1.534, 0.849, 21.333], [10.275, 2.264, 20.854], [1.714, 3.606, 18.595], [2.07, 1.418, 14.353], [8.459, 6.364, 19.227], [8.535, 2.222, 22.817], [5.037, 6.1, 21.344], [10.316, 0.848, 17.237], [3.288, 8.762, 22.438], [6.797, 7.515, 20.859], [3.29, 7.509, 20.855], [3.289, 10.233, 21.047], [5.031, 4.661, 22.875], [3.356, 1.191, 17.18], [5.027, 8.876, 19.042], [1.536, 7.467, 22.803], [5.077, 1.097, 19.236], [0.146, 5.592, 14.312], [8.665, 4.956, 17.488], [8.546, 7.471, 22.816], [6.786, 4.988, 21.062], [6.829, 6.566, 13.738], [8.534, 0.856, 21.339], [1.536, 6.095, 21.337], [5.271, 5.186, 17.447], [5.03, 2.218, 22.821], [10.227, 3.767, 17.153], [5.042, 7.468, 22.814], [8.536, 4.666, 22.872], [10.285, 4.982, 21.051], [5.207, 6.365, 19.185], [6.792, 8.765, 22.443], [10.282, 3.511, 22.443], [1.538, 9.909, 22.858], [1.334, 8.893, 18.378], [10.098, 6.455, 17.262], [7.472, 4.488, 13.97], [1.891, 10.255, 13.55], [1.298, 5.204, 17.426], [5.755, 7.435, 13.493], [4.691, 3.946, 14.444], [7.895, 7.0, 15.399], [8.106, 2.986, 12.413], [3.4, 6.364, 15.211], [6.653, 9.162, 17.099], [7.915, 6.93, 11.98], [9.595, 7.512, 14.571], [4.572, 7.466, 14.049], [3.447, 3.692, 13.904], [4.618, 4.795, 15.574], [1.584, 5.818, 15.552]]}, "structure_after_r2SCAN": {"cell_angstrom": [10.5, 10.5, 28.0], "elements": "Si O Si O O O O O O Si O O O O Si Si O Si O Si O O O O Si O Si Si O O Si O O Si Si Si O O O Si O Si O O O Si Si Si Si O O O O O O O O O O O Si Si O O Si O O Si O O O O O O O Hf Hf O O Hf O O O Hf O O Hf O Hf O O Hf O Hf O O Hf Hf O O Hf O O Hf O O O O Hf Hf Hf O O O O O Hf O Hf O O O O O O O O Hf Hf O O O Hf Hf Hf O O O O O O Hf Hf O O O Mg Mg Mg B B Mg O Mg O Mg O O O O O", "tags": "00010100001101010001111001111001111101100101001000011001000111011110001111212111112121212121211111221211212122221112212222211211122122121222122211111111111111111", "positions_angstrom": [[9.522, 5.212, 6.347], [1.116, 10.161, 7.557], [8.882, 2.516, 6.34], [1.018, 3.881, 13.734], [2.77, 6.05, 5.514], [6.024, 3.451, 13.8], [8.828, 3.955, 5.563], [6.67, 3.954, 8.913], [2.35, 8.626, 5.632], [1.227, 9.735, 5.968], [1.329, 6.966, 12.621], [9.324, 5.397, 12.481], [7.623, 1.512, 6.073], [4.324, 8.354, 9.918], [9.323, 7.994, 6.287], [3.386, 4.428, 9.089], [2.025, 3.406, 5.252], [4.542, 7.228, 8.798], [2.175, 1.933, 7.303], [2.232, 2.849, 13.609], [8.474, 1.379, 10.48], [0.951, 1.744, 9.613], [2.216, 2.118, 12.024], [5.944, 7.46, 7.979], [6.15, 8.318, 6.599], [7.008, 0.614, 12.558], [1.202, 8.238, 11.689], [9.913, 8.074, 9.431], [2.923, 0.16, 9.341], [8.635, 5.38, 7.714], [1.447, 2.0, 5.845], [7.065, 9.748, 10.307], [6.101, 2.327, 10.841], [10.33, 9.175, 14.125], [9.283, 4.094, 11.586], [1.43, 2.812, 10.748], [1.71, 0.561, 5.125], [4.229, 3.082, 9.289], [6.606, 8.512, 12.46], [3.375, 7.465, 6.083], [9.518, 6.581, 5.504], [7.421, 1.888, 11.645], [7.717, 8.217, 6.179], [4.266, 5.76, 9.45], [3.365, 7.484, 7.708], [2.111, 4.739, 6.228], [3.607, 9.697, 10.447], [8.258, 4.146, 8.69], [6.875, 0.624, 7.239], [3.033, 4.495, 7.524], [9.944, 7.774, 7.793], [9.234, 10.068, 14.876], [0.084, 3.245, 11.437], [5.924, 9.937, 6.691], [8.842, 2.826, 7.938], [9.768, 9.696, 9.732], [4.935, 7.755, 5.628], [0.576, 4.932, 6.727], [10.242, 9.147, 5.598], [2.52, 9.278, 11.622], [8.374, 10.467, 9.672], [5.766, 2.694, 9.313], [5.98, 1.523, 8.231], [0.91, 7.875, 10.131], [6.288, 9.914, 11.71], [8.835, 4.46, 10.114], [8.832, 7.349, 10.336], [1.67, 0.915, 8.455], [10.326, 1.927, 5.968], [8.086, 10.448, 8.084], [2.125, 4.129, 10.077], [4.754, 10.355, 11.401], [0.264, 9.446, 12.493], [7.104, 1.439, 16.655], [1.936, 4.928, 22.357], [2.075, 10.772, 16.446], [8.941, 6.373, 20.827], [3.782, 9.498, 16.512], [9.058, 9.161, 18.026], [10.671, 7.93, 18.26], [7.252, 4.204, 16.749], [1.971, 1.316, 18.613], [7.184, 2.538, 20.351], [10.735, 2.676, 18.152], [1.93, 2.485, 22.294], [3.943, 6.726, 16.792], [3.685, 3.78, 21.933], [1.918, 6.742, 18.665], [7.186, 3.787, 21.937], [8.956, 3.804, 18.588], [5.439, 10.179, 22.353], [3.616, 2.644, 18.295], [10.683, 7.78, 20.336], [3.55, 8.104, 18.122], [8.857, 1.336, 18.598], [7.207, 6.748, 16.685], [8.743, 10.723, 16.771], [5.419, 10.605, 17.074], [7.189, 10.507, 20.54], [8.942, 10.185, 22.351], [7.196, 2.759, 18.219], [3.689, 5.251, 20.541], [5.254, 3.862, 18.226], [7.162, 8.067, 18.241], [10.686, 10.506, 20.53], [1.29, 9.495, 14.798], [3.684, 2.53, 20.346], [8.988, 5.38, 15.027], [5.439, 1.122, 20.831], [10.689, 9.034, 21.919], [1.937, 1.119, 20.819], [10.678, 2.534, 20.34], [2.122, 3.867, 18.15], [2.129, 1.466, 14.457], [8.867, 6.643, 18.736], [8.937, 2.492, 22.303], [5.439, 6.37, 20.83], [10.672, 1.138, 16.726], [3.691, 9.033, 21.924], [7.199, 7.786, 20.345], [3.693, 7.779, 20.341], [3.691, 10.503, 20.533], [5.433, 4.931, 22.361], [3.779, 1.498, 16.639], [5.362, 9.15, 18.49], [1.939, 7.737, 22.289], [5.475, 1.34, 18.71], [0.359, 5.764, 14.096], [9.012, 5.243, 17.122], [8.949, 7.742, 22.302], [7.188, 5.258, 20.548], [6.972, 6.556, 13.559], [8.937, 1.126, 20.825], [1.938, 6.365, 20.823], [5.598, 5.44, 17.049], [5.432, 2.488, 22.307], [10.625, 4.113, 16.748], [5.444, 7.738, 22.3], [8.938, 4.936, 22.358], [10.688, 5.252, 20.537], [5.612, 6.62, 18.73], [7.194, 9.035, 21.929], [10.685, 3.782, 21.929], [1.94, 10.179, 22.344], [1.682, 9.181, 17.775], [10.398, 6.817, 16.678], [7.567, 4.539, 13.959], [1.95, 10.596, 13.095], [1.675, 5.466, 17.043], [5.972, 7.492, 13.26], [4.88, 3.908, 14.251], [8.119, 7.248, 15.082], [8.187, 3.13, 12.37], [3.668, 6.531, 14.83], [7.03, 9.408, 16.584], [8.463, 7.193, 12.199], [9.586, 7.716, 13.865], [4.726, 7.551, 13.63], [3.643, 3.559, 13.732], [4.822, 4.914, 15.231], [1.899, 6.019, 15.188]]}, "run_times": ["melt and quench of 2 cells with the learned potential PET-MAD, 64 runs (161 atoms): 2,740 to 5,607 s each on 4 vCPUs (AMD EPYC, Intel Xeon).", "r²SCAN relaxation, 128 runs (161 atoms): 110 to 922 s each on 16 vCPUs (AMD EPYC, Intel Xeon).", "HSE06 single point, 4 runs (161 atoms): 529 to 701 s each on 16 vCPUs (AMD EPYC, Intel Xeon)."]}